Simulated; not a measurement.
{"formula": "MgZn4Se5", "space_group": "P3m1", "property": "band gap", "method": {"name": "HSE06, without phonons or spin–orbit coupling, but for the values that name the coupling", "program": "dft", "known_error": "In our tests on 150 semiconductors to which it gave 1 to 4 eV, HSE06 missed the measured gap by 0.3 eV on average, and was up to about 1 eV too narrow in ionic ones."}, "notes": ["The change that spin–orbit coupling makes to the gap is from HSE06 made self-consistent with it.", "In our tests on 16 gaps under 4 eV, HSE06 with the coupling was 0.2 eV narrower than measured on average, and it can be 1 eV narrower in an ionic crystal."], "values": {"band_gap_eV": 2.52, "gap_type": "direct", "valence_top_at": "Γ", "conduction_bottom_at": "Γ", "least_direct_gap_eV": 2.52, "band_gap_with_spin_orbit_eV": 2.37, "least_direct_gap_with_spin_orbit_eV": 2.37}, "structure": {"cell": {"a": 4.038, "c": 33.209}, "sites": [["Mg", "1a", 0, 0, 0], ["Mg", "1a", 0, 0, 0.2048], ["Zn", "1a", 0, 0, 0.4056], ["Zn", "1a", 0, 0, 0.6024], ["Zn", "1a", 0, 0, 0.7992], ["Zn", "1b", "1/3", "2/3", 0.1023], ["Zn", "1b", "1/3", "2/3", 0.3073], ["Zn", "1b", "1/3", "2/3", 0.504], ["Zn", "1b", "1/3", "2/3", 0.7008], ["Zn", "1b", "1/3", "2/3", 0.8974], ["Se", "1a", 0, 0, 0.127], ["Se", "1a", 0, 0, 0.3315], ["Se", "1a", 0, 0, 0.5283], ["Se", "1a", 0, 0, 0.7251], ["Se", "1a", 0, 0, 0.9222], ["Se", "1b", "1/3", "2/3", 0.0285], ["Se", "1b", "1/3", "2/3", 0.2334], ["Se", "1b", "1/3", "2/3", 0.4299], ["Se", "1b", "1/3", "2/3", 0.6267], ["Se", "1b", "1/3", "2/3", 0.8234]], "relaxed_in": "r²SCAN", "starting_structure": "a calculated one from the Alexandria database"}, "ground_state": {"method": "r²SCAN", "program": "dft", "energy_above_hull_meV_per_atom": 14, "band_gap_eV": 1.99, "magnetic_order": "none"}, "run_times": {"this_property": ["HSE06 single point, 2 runs (20 atoms): 90 s (16 k-points) and 3.9 min (36 k-points) on 16 vCPUs.", "r²SCAN+SOC single point with band energies (20 atoms, 25 k-points, with a search for the band edges): 17 min on 16 vCPUs (AMD EPYC).", "HSE06+SOC single point (20 atoms, 16 k-points): 3.0 min on 32 vCPUs (AMD EPYC).", "Together these used 7.6 vCPU-hours."]}}